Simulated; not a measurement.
{"material": "amorphous Si₇₂Y₂₈ oxide", "family": "silicate glasses and oxynitrides", "design": {"base": "Si", "second": "Y", "second_percent": 28, "third": null, "third_percent": 0, "fourth": null, "fourth_percent": 0, "nitrogen": 0}, "nominal_atomic_percent": {"O": 65.03, "Si": 25.17, "Y": 9.79}, "method": "One cell of this glass, which learned potentials quenched from the melt and DFT then relaxed. One cell's values scatter about the glass's. Springs kept the hot anions from pairing. So fast a quench leaves more disorder than a real glass has, and the composition may really crystallise or unmix. VASP then calculated the cells in r²SCAN+rVV10 at one k-point, without spin. A cell counts as relaxed if no force is over 0.15 eV/Å. A learned potential proposes how the ions follow a strain or a field, and directions in which it slides are pinned. That can leave one cell's modulus a fifth too high. The moduli are Voigt's averages, an upper bound. Neighbours are counted within 1.32 times the cation's usual distance to its three nearest anions, and their means are over the cations. The mean bond length averages each kind of bond's median. The formation energy is from the elements' crystals and molecules, whose runs had their own cutoff and k-meshes, with no correction. The electrons' responses are plain r²SCAN's. The spectrum is of independent electrons on a finer mesh, with the empty bands raised by HSE06's shift. Tauc's line is fitted where α is 30,000 to 200,000 per cm, and no gap is given where it ends well below the cells' lowest transitions. The index is at 633 nm, from ε∞ in a finite field, with that spectrum's dispersion.", "check_against_measurements": {"summary": "Against measurements on dense films and bulk glasses of oxides and oxynitrides, this method's mean error, and its root-mean-square error in a change, were: density 1% low and 5% (45 cases); Young's modulus 18% low and 21% (29 cases); index 1% high and 3% (34 cases); dielectric constant κ 3% low and 37% (76 cases); Tauc gap 13% low and 23% (31 cases, and 1 with no value). Over amorphous materials of all sorts, they were 1% high and 2% for 50 bond lengths, and 1% high and 13% for 53 coordination numbers. No formation energy or thermal conductivity was compared.", "properties": {"density": {"bar": "met", "least_change_taken_as_resolved": "12%"}, "Young's modulus": {"bar": "missed, with an error in a change of 21% (23% among films), against a bar of 11% and 64% for predicting no change", "least_change_taken_as_resolved": "26%"}, "refractive index": {"bar": "missed, with an error in a change of 4.1% among films, against a bar of 3.5% and 19% for predicting no change", "least_change_taken_as_resolved": "7%"}, "dielectric constant κ": {"bar": "missed, with an error in a change of 37% (45% among films), against a bar of 15% and 90% for predicting no change", "least_change_taken_as_resolved": "57%"}, "Tauc gap": {"bar": "missed, with an error in a change of 23%, against a bar of 9% and 39% for predicting no change", "least_change_taken_as_resolved": "26%"}, "mean bond length": {"bar": "missed, with an error in a change of 2.7% among films, against a bar of 2% and 22% for predicting no change", "least_change_taken_as_resolved": "4%"}, "mean coordination number": {"bar": "missed, with an error in a change of 13% (15% among films), against a bar of 10% and 69% for predicting no change", "least_change_taken_as_resolved": "17%"}}}, "atoms_in_the_cell": {"O": 67, "Si": 26, "Y": 10}, "density_g_per_cm3": 3.241, "youngs_modulus_gpa": 95.319, "mean_coordination": 4.722, "mean_bond_length_angstrom": 1.906, "formation_energy_ev_per_atom": -3.211, "static_dielectric_constant": 7.372, "refractive_index": 1.645, "tauc_gap_ev": 6.631, "bulk_modulus_gpa": 57.796, "shear_modulus_gpa": 38.902, "electronic_dielectric_constant": 2.665, "hse06_gap_between_levels_at_gamma_ev": 6.021, "failures": [], "structure_from_the_learned_potential": {"cubic_cell_side_angstrom": 11.154, "positions_angstrom": {"O": [[0.3, 10.565, 9.612], [3.185, 2.53, 4.274], [8.488, 3.521, 6.023], [9.025, 11.041, 3.051], [7.556, 8.026, 1.692], [3.134, 7.146, 1.491], [8.76, 5.222, 7.969], [4.526, 8.105, 6.371], [0.04, 7.197, 8.845], [3.103, 9.356, 0.18], [1.935, 5.688, 7.719], [4.83, 5.662, 2.826], [9.498, 5.858, 5.567], [5.093, 8.196, 2.974], [1.612, 0.211, 4.207], [2.438, 6.945, 10.179], [1.722, 4.424, 5.366], [7.055, 1.872, 7.373], [0.032, 9.923, 5.96], [10.964, 4.138, 7.063], [0.433, 3.417, 0.937], [9.529, 3.625, 10.361], [9.78, 8.159, 4.156], [0.337, 2.047, 9.807], [2.725, 9.959, 6.039], [7.159, 8.846, 4.323], [4.246, 2.185, 9.386], [2.524, 4.439, 2.755], [2.248, 3.142, 7.661], [6.805, 6.986, 8.346], [0.596, 2.898, 3.497], [6.532, 10.243, 10.404], [8.875, 11.107, 0.368], [2.127, 0.592, 0.073], [9.231, 8.518, 9.8], [4.299, 9.789, 8.335], [5.89, 2.944, 5.234], [9.318, 0.402, 6.675], [10.758, 9.604, 1.617], [9.412, 2.793, 2.179], [2.948, 6.948, 4.117], [2.331, 0.719, 8.686], [6.347, 4.519, 7.197], [7.14, 1.728, 10.5], [3.805, 4.471, 0.554], [9.212, 8.266, 6.613], [1.424, 8.938, 3.849], [5.027, 7.563, 10.779], [0.666, 6.599, 2.806], [8.378, 0.037, 8.916], [6.976, 4.618, 9.698], [5.052, 3.207, 2.42], [3.813, 10.826, 2.788], [8.83, 6.191, 10.536], [5.807, 1.119, 3.496], [0.77, 4.771, 10.055], [4.081, 1.387, 6.863], [7.078, 10.426, 6.658], [7.377, 3.533, 3.362], [6.334, 10.219, 2.093], [4.99, 0.986, 0.82], [2.213, 8.243, 7.909], [9.188, 5.436, 2.508], [11.071, 0.925, 1.739], [0.564, 7.135, 5.503], [11.017, 7.07, 0.291], [7.574, 4.22, 0.877]], "Si": [[1.355, 7.3, 4.071], [1.67, 6.941, 8.685], [10.974, 2.498, 2.154], [3.273, 1.95, 8.088], [7.882, 0.476, 7.399], [6.034, 2.731, 3.642], [7.166, 5.431, 8.261], [8.441, 4.08, 2.299], [3.515, 7.819, 11.14], [1.435, 4.346, 6.972], [11.15, 3.458, 10.457], [6.609, 8.782, 2.796], [1.355, 10.052, 5.09], [9.496, 4.646, 6.629], [3.489, 8.998, 7.208], [8.327, 4.63, 10.644], [4.047, 4.435, 2.125], [10.075, 7.377, 5.533], [9.818, 10.92, 1.678], [1.996, 3.525, 4.052], [7.696, 0.25, 10.433], [4.014, 7.05, 2.915], [6.941, 3.193, 6.443], [10.141, 7.223, 10.112], [5.21, 0.205, 2.201], [1.21, 0.675, 9.896]], "Y": [[5.476, 2.95, 10.971], [6.592, 8.35, 6.495], [9.794, 7.476, 2.128], [10.233, 9.832, 8.1], [1.761, 10.506, 1.887], [4.155, 10.964, 10.134], [7.051, 8.125, 10.546], [3.752, 0.646, 4.922], [1.489, 5.579, 0.832], [9.005, 10.15, 4.946]]}}, "structure_relaxed_by_dft": {"cubic_cell_side_angstrom": 11.13, "positions_angstrom": {"O": [[0.306, 10.522, 9.601], [3.183, 2.523, 4.25], [8.462, 3.494, 6.017], [9.0, 11.015, 3.042], [7.554, 8.003, 1.693], [3.124, 7.132, 1.494], [8.731, 5.217, 7.95], [4.509, 8.072, 6.343], [0.038, 7.181, 8.817], [3.108, 9.338, 0.172], [1.943, 5.677, 7.703], [4.827, 5.647, 2.817], [9.479, 5.827, 5.544], [5.086, 8.184, 2.961], [1.611, 0.216, 4.194], [2.435, 6.928, 10.157], [1.716, 4.421, 5.354], [7.024, 1.874, 7.387], [0.033, 9.903, 5.958], [10.938, 4.122, 7.062], [0.416, 3.41, 0.93], [9.498, 3.614, 10.323], [9.76, 8.143, 4.156], [0.327, 2.032, 9.777], [2.727, 9.943, 6.026], [7.138, 8.85, 4.32], [4.242, 2.173, 9.358], [2.512, 4.435, 2.744], [2.243, 3.132, 7.65], [6.778, 6.985, 8.338], [0.58, 2.898, 3.495], [6.516, 10.232, 10.378], [8.862, 11.077, 0.365], [2.132, 0.6, 0.074], [9.206, 8.504, 9.778], [4.315, 9.761, 8.313], [5.863, 2.924, 5.23], [9.295, 0.416, 6.657], [10.744, 9.575, 1.616], [9.371, 2.777, 2.183], [2.951, 6.926, 4.124], [2.326, 0.709, 8.655], [6.319, 4.523, 7.175], [7.147, 1.75, 10.485], [3.791, 4.466, 0.541], [9.186, 8.234, 6.617], [1.426, 8.916, 3.848], [5.024, 7.523, 10.766], [0.67, 6.577, 2.811], [8.369, 0.042, 8.902], [6.945, 4.615, 9.678], [5.035, 3.193, 2.408], [3.818, 10.802, 2.773], [8.81, 6.174, 10.511], [5.822, 1.119, 3.468], [0.769, 4.76, 10.022], [4.082, 1.385, 6.831], [7.054, 10.41, 6.656], [7.348, 3.565, 3.379], [6.335, 10.195, 2.065], [4.986, 0.992, 0.804], [2.206, 8.237, 7.892], [9.184, 5.425, 2.493], [11.05, 0.922, 1.73], [0.565, 7.115, 5.511], [10.997, 7.052, 0.287], [7.545, 4.212, 0.881]], "Si": [[1.358, 7.278, 4.079], [1.668, 6.93, 8.665], [10.937, 2.493, 2.15], [3.27, 1.939, 8.06], [7.863, 0.485, 7.392], [6.017, 2.733, 3.636], [7.138, 5.43, 8.244], [8.414, 4.078, 2.301], [3.511, 7.797, 11.118], [1.433, 4.336, 6.96], [11.118, 3.447, 10.422], [6.604, 8.767, 2.789], [1.352, 10.036, 5.083], [9.471, 4.623, 6.616], [3.486, 8.978, 7.189], [8.297, 4.616, 10.625], [4.036, 4.422, 2.114], [10.048, 7.35, 5.53], [9.803, 10.893, 1.672], [1.987, 3.519, 4.041], [7.684, 0.262, 10.414], [4.008, 7.036, 2.915], [6.91, 3.183, 6.441], [10.116, 7.206, 10.085], [5.214, 0.209, 2.181], [1.211, 0.667, 9.872]], "Y": [[5.457, 2.96, 10.933], [6.567, 8.335, 6.485], [9.785, 7.467, 2.124], [10.209, 9.804, 8.083], [1.771, 10.472, 1.874], [4.169, 10.944, 10.108], [7.039, 8.114, 10.536], [3.753, 0.637, 4.898], [1.478, 5.564, 0.833], [8.986, 10.141, 4.938]]}}, "run_times": ["melt and quench on the learned potential PET-MAD-S 1.6 (with VASP's single points, to correct its pressure), 6 runs (100 to 103 atoms): 5,472 to 7,511 s each on 4 vCPUs (AMD EPYC).", "r²SCAN+rVV10 relaxation in VASP, 6 runs (100 to 103 atoms): 421 to 1,598 s each on 16 vCPUs (AMD EPYC, Intel Xeon).", "r²SCAN response to a field in VASP, 4 runs (100 to 103 atoms): 1,914 to 4,726 s each on 16 vCPUs (AMD EPYC).", "r²SCAN+rVV10 force constants in VASP, 4 runs (100 to 103 atoms): 404 to 761 s each on 16 vCPUs (AMD EPYC, Intel Xeon).", "r²SCAN+rVV10 elastic constants in VASP, 6 runs (100 to 103 atoms): 676 to 3,131 s each on 16 vCPUs (AMD EPYC, Intel Xeon).", "HSE06 levels in VASP, 4 runs (100 to 103 atoms): 139 to 259 s each on 16 vCPUs (AMD EPYC).", "r²SCAN optical spectrum in VASP, 4 runs (100 to 103 atoms): 473 to 1,034 s each on 16 vCPUs (AMD EPYC, Intel Xeon).", "r²SCAN response to a field in VASP (again, by damped steps, as the Born charges had missed their sum rule) (103 atoms): 2,544 s on 16 vCPUs (AMD EPYC)."]}